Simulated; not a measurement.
{"formula": "FeSe", "space_group": "P4/nmm", "property": "relaxed structure and ground state", "method": {"name": "LDA", "program": "dft", "in_general": "The crystal is relaxed with density functional theory in a plane-wave PAW code, using LDA, the local density approximation, with spin. DFT starts from a learned potential's guess (PET-MAD or PET-OMat) where that lies near the starting structure, and from the starting structure too where the guess goes far. A few collinear magnetic orders are tried wherever a moment survives, and the relaxation keeps the starting symmetry unless such an order lowers it. All this is at 0 K, for perfectly ordered crystals, without zero-point energy, spin–orbit coupling, a Hubbard U or long-range dispersion forces.", "caveats": ["The ground state's runs didn't search the filling of the open d or f shell, so a state of lower energy, perhaps with a gap, may have been missed.", "Its PAW files were made for PBE, and in tests two programs' LDA formation energies typically differed by 0.01 eV per atom, and by 0.02 in oxides."]}, "values": {"volume_Å3_per_atom": 17.16, "density_g_per_cm3": 6.52, "formation_energy_eV_per_atom": -0.3, "band_gap_eV": 0.0, "magnetic_order": "antiferromagnetic", "net_spin_moment_μB_per_formula_unit": 0.0, "largest_atomic_spin_moment_μB": 0.58}, "structure": {"origin_choice": 2, "cell": {"a": 3.572, "c": 5.378}, "sites": [["Fe", "2a", 0.75, 0.25, 0], ["Se", "2c", 0.25, 0.25, 0.2576]], "relaxed_in": "LDA", "starting_structure": "a measured one from the Crystallography Open Database", "before_relaxation": {"space_group": "P4/nmm", "origin_choice": 2, "cell": {"a": 3.774, "c": 5.522}, "sites": [["Fe", "2a", 0.75, 0.25, 0], ["Se", "2c", 0.25, 0.25, 0.2653]]}}, "measured": ["Measured at 295 K: a = 3.774 Å and c = 5.522 Å (Greenfield et al., Chemistry of Materials, 2014; COD 4002152). The relaxed volume is 12.8% smaller. In the measured cell, the relaxed fractional coordinates put every atom within 0.05 Å of its measured place."], "notes_on_the_results": {"notes": ["Relaxed FeSe: space group P4/nmm, 4 atoms in the primitive cell, 17.16 Å³ per atom, 6.52 g/cm³", "Neighbours: Fe has 4 Se at 2.26 Å and 4 Fe at 2.53 Å [FeSe₄ tetrahedron, angles 104 to 112°]. Se has 4 Fe at 2.26 Å.", "The strongest bonds, judged by their lengths, form layers, and the shortest contact between those is Se–Se at 3.63 Å.", "DFT ends in this structure both from the starting structure and from a learned potential's guess.", "Formation energy: −0.300 eV per atom, from hcp Fe (space group P6_3/mmc; LDA puts this form 160 meV per atom lower than bcc Fe) and trigonal Se (space group P3_121).", "Magnetism: antiferromagnetic, with no net moment. Spins are opposed in half of the Fe–Fe pairs at 2.53 Å and in all at 3.57 Å. The spins form alternating (110) layers, 2.5 Å apart. The moments within atomic spheres, whose radii are about 0.4 of each atom's shortest bond and so grow with it, are Fe ±0.58 μB. DFT often gives a metal weak moments that the real one lacks, so these may not be real.", "This is the lowest state found from 17 collinear starts. On the structure relaxed from parallel spins, rougher runs with fewer k-points give the states these energies in meV per Fe, by the share of Fe–Fe pairs that are opposed: this order (half at 2.53 Å and none at 5.35 Å), −4.6; half at 2.53 Å and half at 5.35 Å, −4.4; half at 2.53 Å and all at 5.35 Å (0.5 μB on Fe), −3.8; no moments, 0. With each relaxed and with the full k-points, this state lies 6.9 meV per Fe below the state without moments.", "This order strains the crystal by up to 0.4%, which is averaged out in the structure above.", "Band gap (LDA): none, as the valence and conduction bands overlap, by at least 0.37 eV. The density of states at the Fermi level, averaged over about 0.1 eV, is 0.29 per eV per atom."]}, "run_times": {"this_calculation": ["LDA single point, 22 runs: from 3 s (4 atoms, 500 k-points, light settings) to 36 s (16 atoms, 128 k-points, spin-polarised, light settings) on 4 vCPUs, summing to 3.5 min.", "LDA relaxation, 9 runs (4 atoms): from 7 s (500 k-points, 7 steps) to 20 s (3,136 k-points, 5 steps) on 4 vCPUs (AMD EPYC), summing to 98 s.", "LDA relaxation, 5 runs (8 atoms, spin-polarised): from 9 s (250 k-points, 8 steps) to 47 s (1,568 k-points, 5 steps) on 16 vCPUs, summing to 2.0 min.", "LDA single point with band energies, 4 runs (8 atoms, 1,568 k-points, spin-polarised): from 13 s (bands at 17 k-points) to 45 s (bands at 873 k-points) on 16 vCPUs, summing to 2.0 min.", "Together these used 85 vCPU-minutes."]}}